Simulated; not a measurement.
{"formula": "Zr5In2Si2", "space_group": "Cmce", "property": "relaxed structure and formation energy", "method": {"name": "r²SCAN", "program": "dft", "known_error": "On alloys and other crystals with few anions or none in our tests, it missed measured formation enthalpies by 0.05 eV per atom and volumes by 1.5% on average. Its competing phases and elements may have used any of our builds. Put on one zero, their energies agreed within 0.13 meV per atom in nine of ten, but about one magnetic run in fifty ended in another state."}, "notes": ["A learned potential took the relaxation's first steps, and DFT finished it. No distortion of lower symmetry was looked for, except any that an order of spins or orbitals brings, so the crystal may be unstable against one.", "The hull is built from a list of measured and predicted phases of these elements, in the same method. Most of those were relaxed by a learned potential and then loosely by DFT, which in a few left the potential's cell as it was.", "In our tests the cohesive energies of 22 transition metals missed by 0.4 eV per atom on average, and a compound carries its elements' errors in proportion.", "The states at the Fermi level are averaged over about 0.1 eV.", "A label such as Zr1 counts that element's sites, in the structure's order.", "Our list of phases has no other structure of this formula, so none was compared."], "structure": {"cell": {"a": 14.526, "b": 7.217, "c": 7.17}, "sites": [["Zr", "4a", 0, 0, 0], ["Zr", "16g", 0.1201, 0.1819, 0.3209], ["In", "8d", 0.2205, 0, 0], ["Si", "8f", 0, 0.1196, 0.6213]], "relaxed_in": "r²SCAN", "before_relaxation": {"source": "a calculated one from the Alexandria database", "space_group": "Cmce", "cell": {"a": 14.649, "b": 7.213, "c": 7.171}, "sites": [["Zr", "4a", 0, 0, 0], ["Zr", "16g", 0.1195, 0.1819, 0.3209], ["In", "8d", 0.2214, 0, 0], ["Si", "8f", 0, 0.1194, 0.6213]]}}, "values": {"formation_energy_eV_per_atom": -0.644, "energy_above_hull_meV_per_atom": 65, "cohesive_energy_eV_per_atom": 5.38, "band_gap_eV": 0.0, "states_at_fermi_level_per_eV_per_atom": 0.54, "unenhanced_sommerfeld_coefficient_mJ_per_K2_per_mol_of_atoms": 1.28, "density_g_per_cm3": 6.56, "volume_Å3_per_atom": 20.88, "magnetic_order": "none", "dimensions_of_bonding": 3, "is_polar": false, "nearest_neighbours_Å": {"Si–Si": 2.45, "Zr–Si": 2.67, "Zr–In": 2.96}, "neighbours": {"Zr1": "4 Si (2 at 2.85 and 2 at 2.88 Å), 8 Zr (4 at 3.16 and 4 at 3.17 Å) and 2 In at 3.20 Å", "Zr2": "3 Si (1 at 2.67, 1 at 2.81 and 1 at 2.82 Å), 3 In (1 at 2.96, 1 at 3.01 and 1 at 3.02 Å) and 8 Zr at 3.16 to 3.75 Å", "In": "7 Zr at 2.96 to 3.20 Å", "Si": "1 Si at 2.45 Å and 8 Zr at 2.67 to 2.88 Å"}, "shortest_distances_of_other_pairs_Å": {"In–In": 3.69}, "lowest_mixture_of_other_formulas": [{"formula": "Zr3Si2", "space_group": "P4/mbm", "share_of_atoms": 0.556, "formation_energy_eV_per_atom": -0.928, "structure_is_from": "the Materials Project"}, {"formula": "ZrIn", "space_group": "P4/mmm", "share_of_atoms": 0.444, "formation_energy_eV_per_atom": -0.434, "structure_is_from": "the Materials Project"}], "energy_above_that_mixture_meV_per_atom": 65}, "notes_on_the_results": {"notes": ["The formation energy is relative to ω-Zr (lower in r²SCAN than its usual form), tetragonal In and diamond Si.", "No lower state came from starting with parallel spins."]}, "run_times": {"relaxation_and_ground_state": ["The learned potential PET-MAD, first guess at the structure, which DFT may not use (18 atoms): 16 s on 4 vCPUs (AMD EPYC).", "r²SCAN single point, 2 runs (18 atoms): 14 s (90 k-points, light settings) and 26 s (36 k-points, spin-polarised) on 4 vCPUs (Intel Xeon).", "r²SCAN single point, 3 runs (18 atoms): from 10 s (256 k-points) to 25 s (90 k-points, spin-polarised, light settings) on 16 vCPUs, summing to 58 s.", "r²SCAN relaxation (18 atoms, 96 k-points, 5 steps): 21 s on 16 vCPUs (Intel Xeon).", "r²SCAN single point with band energies (18 atoms, 128 k-points, bands at 127 k-points): 21 s on 16 vCPUs (AMD EPYC).", "Together these used 30 vCPU-minutes."]}}